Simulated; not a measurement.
{"formula": "GaCrF4", "space_group": "C2/c", "property": "orbital make-up of the electronic states", "method": {"name": "r²SCAN+U (U = 1 eV on Cr), with Löwdin's projections of the states", "program": "our DFT code", "known_error": "In our tests on eleven compounds of Cr to Ni, VASP's U, which acts on other orbitals than our DFT code's, gave the d states 1 to 9 points more of the valence edge, in one made the lowest empty state another band's, and moved the d states' centre up by up to 0.4 eV and the anion's p down by up to 0.6 in the five where those were compared, while another choice of orbitals often changes a share by 10 to 60% of itself."}, "notes": ["Our DFT code projects the states on free atoms' orbitals, made orthogonal by Löwdin's method, and our own script averages over energy, so counts and shares are approximate.", "A shell's centre is the mean energy of the middle 80% of its filled states, over all its element's atoms, and its marks are the means around their 10% and 90% points. Its count includes its share of the bonds, so a formally empty shell has one too.", "What a shell has below the lowest energy that is counted, as in the 2s bands of N, O and F, is left out, so its count can be short.", "Energies are from the valence-band top, and states are counted down to −12 eV, or −17 for Ga 4s. A shell may have gaps between its marks, so its centre is a mean and needn't be a level. Weight in a distant band can pull a mark far out, and the centre too.", "The U lowers the filled states of the shell that it acts on and raises the empty ones, so these figures depend on its size.", "The shares of the highest filled and the lowest empty state are means over any states that are degenerate with them. Those within 0.3 eV can differ, since a flatter band nearby can outweigh that state.", "The rest of the states lies in shells that aren't named, such as most elements' outer s, or in no orbital, as between the atoms. Most metals' empty p shells aren't projected on, so their neighbours' counts and shares take in part of that weight.", "The remaining notes are on the crystal's structure and ground state.", "In our tests on five chlorides and bromides, the gap in r²SCAN with a U was up to 1.5 eV too narrow. We have tested no fluoride, whose gap may be several eV too narrow.", "r²SCAN+U can choose the wrong magnetic order, or give one to a crystal that really has none."], "structure": {"cell": {"a": 12.758, "b": 4.884, "c": 5.392, "beta": 106.61}, "sites": [["Ga", "4e", 0, 0.2454, 0.25], ["Cr", "4c", 0.25, 0.25, 0], ["F", "8f", 0.107, 0.1007, 0.9345], ["F", "8f", 0.2056, 0.446, 0.6756]], "relaxed_in": "r²SCAN+U (U = 1 eV on Cr)", "starting_structure": "a calculated one from the Alexandria database"}, "values": {"filled_shells": {"Ga 4s": {"electrons_per_atom": 1.8, "centre_eV": -1.93, "lower_mark_eV": -6.8, "upper_mark_eV": -0.3}, "Ga 4p": {"electrons_per_atom": 0.6, "centre_eV": -3.96, "lower_mark_eV": -6.7, "upper_mark_eV": -0.7}, "Cr 3d": {"electrons_per_atom": 3.9, "centre_eV": -3.62, "lower_mark_eV": -6.9, "upper_mark_eV": -1.7}, "F 2p": {"electrons_per_atom": 5.6, "centre_eV": -5.25, "lower_mark_eV": -7.0, "upper_mark_eV": -3.6}}, "shares_within_0.3_eV_of_the_valence_band_top_percent": {"Ga 4s": 71, "F 2p": 18, "Ga 4p": 5, "Cr 3d": 4, "the rest": 1}, "shares_within_0.3_eV_of_the_conduction_band_bottom_percent": {"Cr 3d": 81, "F 2p": 10, "the rest": 9}, "shares_of_the_highest_filled_state_percent": {"Ga 4s": 78, "F 2p": 17, "Ga 4p": 5, "the rest": 1}, "shares_of_the_lowest_empty_state_percent": {"Cr 3d": 85, "F 2p": 6, "the rest": 9}}, "ground_state": {"method": "r²SCAN+U", "program": "our DFT code", "energy_above_hull_meV_per_atom": 95, "magnetic_order": "antiferromagnetic"}, "run_times": {"this_property": ["Our DFT code, r²SCAN+U single point with density of states (12 atoms, 180 k-points, 1,584-point k-mesh for the density of states, spin-polarised): 79 s on 16 vCPUs (AMD EPYC)."]}}